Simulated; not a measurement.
{"formula": "CaPbCu2F8", "space_group": "I-4", "property": "Bader charges", "method": {"name": "r²SCAN+U (U = 3 eV on Cu), with Bader's analysis of the density", "program": "our DFT code", "known_error": "In our tests on over 100 crystals, our DFT code's and VASP's mean charges of an element differed by 0.01 e in the median, and by about 0.3 e at most, in perchlorates, where our DFT code's match a calculation with all the electrons."}, "notes": ["A Bader charge is not an oxidation state: in a salt it's usually smaller, and in an alloy it also counts how the atoms share the space.", "Our own script averages the atoms' charges, and gives any maximum of the density on a bond between two like atoms of a non-metal or metalloid to those atoms.", "The values leave out spin–orbit coupling.", "The remaining notes are on the crystal's structure and ground state.", "In our tests on five chlorides and bromides, the gap in r²SCAN with a U was up to 1.5 eV too narrow. We have tested no fluoride, whose gap may be several eV too narrow.", "r²SCAN+U can choose the wrong magnetic order, or give one to a crystal that really has none.", "Where Cu is beyond divalent, the gap and the moments can be false: r²SCAN with a U gave both to LaCuO₃, whose films are paramagnetic metals (Wang et al., arXiv:2504.07369, 2025)."], "caution": "The crystal's structure or ground state is in some doubt; see the notes after the results.", "values": {"mean_charges_e": {"Ca": 1.71, "Pb": 1.65, "Cu": 1.41, "F": -0.77}, "mean_basin_volumes_Å3": {"Ca": 11.3, "Pb": 19.4, "Cu": 11.6, "F": 14.0}}, "structure": {"cell": {"a": 5.567, "c": 10.699}, "sites": [["Ca", "2a", 0, 0, 0], ["Pb", "2c", 0, 0.5, 0.25], ["Cu", "2b", 0, 0, 0.5], ["Cu", "2d", 0, 0.5, 0.75], ["F", "8g", 0.1257, 0.2077, 0.8124], ["F", "8g", 0.1624, 0.7194, 0.446]], "relaxed_in": "r²SCAN+U (U = 3 eV on Cu)", "starting_structure": "a calculated one from the Alexandria database"}, "ground_state": {"method": "r²SCAN+U", "program": "our DFT code", "energy_above_hull_meV_per_atom": 77, "magnetic_order": "ferrimagnetic", "kind_of_order_is_decided_in_this_method": false}, "notes_on_the_results": {"notes": ["The remaining notes are on the crystal's structure and ground state.", "The magnetic order is undecided, since the lowest states are too close to rank with confidence. Its opposed Cu moments are equal, as in an antiferromagnet, and it counts as ferrimagnetic only because no symmetry relates their sites.", "The gap depends on the order: in r²SCAN+U and on the same k-points, another state, with a net moment of 2.0 μB per formula unit, has a gap that is 0.06 eV narrower."]}, "run_times": {"this_property": ["Our DFT code, r²SCAN+U single point with Bader charges (12 atoms, 256 k-points, spin-polarised): 92 s on 4 vCPUs (Intel Xeon)."]}}